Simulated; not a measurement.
{"series": "O on S's site in different crystals", "what_changes": "the host, in order of its band gap", "about": "These values are gathered from the members' own records, and the series may have further members that aren't given here. A pair of members is compared in the methods that have both. The methods disagree on it if two put it in opposite orders, each by more than any stated margin, and it's otherwise too close to tell if one is within that margin. Signs are counted likewise. A percentage is null where the mean size is within the margin. Agreement between methods doesn't show that they're right.", "quantities": [{"quantity": "the donor level, at which it stops being positive, in eV below the conduction-band bottom", "methods_and_checks": ["Each member is one guest atom in a supercell at one k-point, corrected for the cell's size, and usually by a larger cell in r²SCAN, which in narrow gaps has four. With VASP its structures were searched for in PBEsol and relaxed in r²SCAN, with rVV10 where that is named. The hybrids HSE06 and DD-RSH-CAM, in our DFT code, start mainly from those and from each other's, and r²SCAN's levels are set against HSE06's band edges, so the three aren't independent. Spin–orbit coupling is left out. Where an element has several sites, members may be on different ones. A value that isn't settled is left out, and the members' own records have further doubts. On 104 measured levels r²SCAN was 14% of the gap off on average, which passed our mark. It missed on 3d metals on a site and in Ge. On 105 measured levels HSE06 was 13% of the gap off on average, which passed our mark. It missed on 3d metals on a site, on interstitials and in Ge. On 98 measured levels DD-RSH-CAM was 16% of the gap off on average, which passed our mark. It missed on 3d metals on a site, on interstitials, in Ge, on single acceptors, on interstitial hydrogen and on 3d metals. The tests of the method as it's run here weren't blind: the calculation, and our rules for which values count, were refined after results on those cases had been seen, though nothing was fitted to them. In earlier blind tests against measurement, all three passed our mark on hydrogen and missed it on single donors, and r²SCAN passed it on 3d metals and missed it on single acceptors. A level in the gap is never negative, so the tally of signs says nothing here."], "members": [{"member": "PbS (Fm-3m)", "note": "None was found in each method."}, {"member": "MoS2 (P6_3/mmc)", "note": "None was found in each method."}, {"member": "MoS2 (R3m)", "note": "None was found in each method."}, {"member": "Ge4Se3S (P-1)", "note": "None was found in each method."}, {"member": "WS2 (P6_3/mmc)", "note": "None was found in each method."}, {"member": "Ge4SeS3 (P-1)", "note": "None is counted, though there may be one, in each method."}, {"member": "HfS2 (P-3m1)", "note": "None was found in each method."}, {"member": "Sb2S3 (Pnma)", "note": "None is counted, though there may be one, in r²SCAN+rVV10. It isn't settled in HSE06 and DD-RSH-CAM."}, {"member": "CdS (F-43m)", "note": "It is (+2/0) in DD-RSH-CAM. None was found in r²SCAN and HSE06.", "DD-RSH-CAM": 2.35}, {"member": "CdS (P6_3mc)", "note": "It is (+2/0) in DD-RSH-CAM. None was found in r²SCAN+rVV10 and HSE06.", "DD-RSH-CAM": 2.57}, {"member": "Zn4SeS3 (P-43m)", "note": "None was found in each method."}, {"member": "ZnS (F-43m)", "note": "None was found in each method."}]}, {"quantity": "the acceptor level, at which it turns negative, in eV above the valence-band top", "methods_and_checks": ["Each member is one guest atom in a supercell at one k-point, corrected for the cell's size, and usually by a larger cell in r²SCAN, which in narrow gaps has four. With VASP its structures were searched for in PBEsol and relaxed in r²SCAN, with rVV10 where that is named. The hybrids HSE06 and DD-RSH-CAM, in our DFT code, start mainly from those and from each other's, and r²SCAN's levels are set against HSE06's band edges, so the three aren't independent. Spin–orbit coupling is left out. Where an element has several sites, members may be on different ones. A value that isn't settled is left out, and the members' own records have further doubts. On 104 measured levels r²SCAN was 14% of the gap off on average, which passed our mark. It missed on 3d metals on a site and in Ge. On 105 measured levels HSE06 was 13% of the gap off on average, which passed our mark. It missed on 3d metals on a site, on interstitials and in Ge. On 98 measured levels DD-RSH-CAM was 16% of the gap off on average, which passed our mark. It missed on 3d metals on a site, on interstitials, in Ge, on single acceptors, on interstitial hydrogen and on 3d metals. The tests of the method as it's run here weren't blind: the calculation, and our rules for which values count, were refined after results on those cases had been seen, though nothing was fitted to them. In earlier blind tests against measurement, all three passed our mark on hydrogen and missed it on single donors, and r²SCAN passed it on 3d metals and missed it on single acceptors. A level in the gap is never negative, so the tally of signs says nothing here."], "members": [{"member": "PbS (Fm-3m)", "note": "None was found in each method."}, {"member": "MoS2 (P6_3/mmc)", "note": "None was found in each method."}, {"member": "MoS2 (R3m)", "note": "None was found in each method."}, {"member": "Ge4Se3S (P-1)", "note": "None was found in each method."}, {"member": "WS2 (P6_3/mmc)", "note": "None was found in each method."}, {"member": "Ge4SeS3 (P-1)", "note": "It is (0/−2) in each method.", "r²SCAN+rVV10": 1.46, "HSE06": 1.53, "DD-RSH-CAM": 1.48}, {"member": "HfS2 (P-3m1)", "note": "None was found in each method."}, {"member": "Sb2S3 (Pnma)", "note": "It is (0/−2) in r²SCAN+rVV10. It isn't settled in HSE06 and DD-RSH-CAM.", "r²SCAN+rVV10": 1.59}, {"member": "CdS (F-43m)", "note": "None was found in each method."}, {"member": "CdS (P6_3mc)", "note": "None was found in each method."}, {"member": "Zn4SeS3 (P-43m)", "note": "None was found in each method."}, {"member": "ZnS (F-43m)", "note": "None was found in each method."}]}, {"quantity": "formation energy from the elements at 0 K, with the Fermi level in mid-gap, in eV", "methods_and_checks": ["The guest comes from its element at 0 K, and any atom that it replaces returns to its own, so no compound limits their chemical potentials. The Fermi level is in the middle of HSE06's gap, and each method has its own lowest charge there. The elements have r²SCAN's structures and magnetic orders in each method, but for weak moments and moves worth under 0.05 eV, and any change that r²SCAN found in a larger supercell is added in each. Unless it's noted otherwise, the r²SCAN and rev-vdW-DF2 values are VASP's, shifted by our DFT code's difference from it on single points in r²SCAN. The HSE06 value comes from the same code and supercells as its levels, with no dispersion forces. The rev-vdW-DF2 value comes from single points in VASP on r²SCAN's structures and spins, at each charge within 0.5 eV of the lowest in r²SCAN. HSE06's and rev-vdW-DF2's formation energies haven't been checked against measurements."], "members": [{"member": "PbS (Fm-3m)", "r²SCAN+rVV10": -0.42, "HSE06": -0.3, "rev-vdW-DF2": -0.48}, {"member": "MoS2 (P6_3/mmc)", "r²SCAN+rVV10": -1.23, "HSE06": -0.93, "rev-vdW-DF2": -1.22}, {"member": "MoS2 (R3m)", "r²SCAN+rVV10": -1.23, "HSE06": -0.92, "rev-vdW-DF2": -1.21}, {"member": "Ge4Se3S (P-1)", "r²SCAN+rVV10": -1.12, "HSE06": -1.02, "rev-vdW-DF2": -1.14}, {"member": "WS2 (P6_3/mmc)", "r²SCAN+rVV10": -1.37, "HSE06": -1.11, "rev-vdW-DF2": -1.37}, {"member": "Ge4SeS3 (P-1)", "r²SCAN+rVV10": -1.24, "HSE06": -1.15, "rev-vdW-DF2": -1.26}, {"member": "HfS2 (P-3m1)", "r²SCAN+rVV10": -2.41, "HSE06": -2.36, "rev-vdW-DF2": -2.39}, {"member": "Sb2S3 (Pnma)", "r²SCAN+rVV10": -1.22, "HSE06": -1.2, "rev-vdW-DF2": -1.19}, {"member": "CdS (F-43m)", "r²SCAN": -0.31, "HSE06": -0.05, "rev-vdW-DF2": -0.51}, {"member": "CdS (P6_3mc)", "r²SCAN+rVV10": -0.45, "HSE06": -0.2, "rev-vdW-DF2": -0.66}, {"member": "Zn4SeS3 (P-43m)", "r²SCAN": -0.5, "HSE06": -0.46, "rev-vdW-DF2": -0.79}, {"member": "ZnS (F-43m)", "r²SCAN": -0.58, "HSE06": -0.55, "rev-vdW-DF2": -0.85}], "agreement": {"margin": 0.1, "all methods": {"on_each_member's_sign": {"agree": 11, "disagree": 0, "too_close_to_tell": 1}, "on_each_pair's_order": {"agree": 51, "disagree": 0, "too_close_to_tell": 15}}, "rev-vdW-DF2 against HSE06": {"on_each_member's_sign": {"agree": 11, "disagree": 0, "too_close_to_tell": 1}, "on_each_pair's_order": {"agree": 51, "disagree": 0, "too_close_to_tell": 15}, "mean_difference": -0.235, "mean_absolute_difference_as_percent_of_the_mean_size": 27.7, "mean_absolute_difference_in_changes_between_members_as_percent_of_their_mean_size": 26.3}, "r²SCAN+rVV10 against HSE06": {"on_each_member's_sign": {"agree": 9, "disagree": 0}, "on_each_pair's_order": {"agree": 23, "disagree": 0, "too_close_to_tell": 13}, "mean_difference": -0.167, "mean_absolute_difference_as_percent_of_the_mean_size": 16.3, "mean_absolute_difference_in_changes_between_members_as_percent_of_their_mean_size": 20.0}, "r²SCAN against HSE06": {"on_each_member's_sign": {"agree": 2, "disagree": 0, "too_close_to_tell": 1}, "on_each_pair's_order": {"agree": 2, "disagree": 0, "too_close_to_tell": 1}, "mean_difference": -0.11, "mean_absolute_difference_as_percent_of_the_mean_size": 31.1, "mean_absolute_difference_in_changes_between_members_as_percent_of_their_mean_size": 46.0}}}]}